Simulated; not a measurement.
{"material": "amorphous Sn₀.₈B₀.₂O₁.₃₈N₀.₃₅ on 4H-SiC", "family": "amorphous insulators on GaN and silicon carbide", "design": {"channel": "4H-SiC", "host": "Sn", "guest": "B", "share": 0.2, "nitrogen": 0.2}, "what": "one cell of amorphous Sn₀.₈B₀.₂O₁.₃₈N₀.₃₅", "formula": "Sn32B8N14O55", "method": "Quenched from the melt with the learned potential PET-MAD, which also gave the vibrations, and relaxed with its cell in r²SCAN (our DFT code). The gap with vibrations is from one snapshot, so its difference from the gap at rest is noisy. A gap is at Γ. It passes over one filled level for every 20 anions, and up to as many empty ones that are spread over fewer than ten atoms. The optical permittivity is from r²SCAN in VASP.", "check_against_measurements": {"summary": "Barriers for holes were compared with 18 photoemission values from three groups, mostly of simple oxides on GaN. A change of insulator within one group's values was 0.63 eV off, against 1.03 eV for predicting no change, but among the metal oxides alone it was hardly better than predicting no change. Barriers for electrons failed the same check (1.6 eV off, no better than no change), and oxynitrides, the interface's own dipole and the other properties are unchecked.", "properties": {"barrier for holes": {"bar": "missed, with an error in a change of 0.63 eV, where 0.5 was allowed and predicting no change gives 1.03", "least_change_taken_as_resolved": "0.65 eV"}}, "failed": {"barrier for electrons": "an error in a change of 1.63 eV, against a bar of 0.50 and 1.60 for predicting no change"}}, "caveats": ["By our own rule, a cell is partly crystallised if its cations' strongest Bragg peak is over half a perfect crystal's. Glassy ones have 0.15 to 0.4 of it, and some lie between.", "The hybrid's gaps of these glasses can miss those of real films by about 2 eV either way. Silica's is 9.9 eV against a measured 8.9 (Afanas'ev and Stesmans, 2000), and MgO's barriers on GaN are 2.3 eV for holes and 0.1 for electrons, against a measured 1.2 and 2.8 (Supardan and colleagues, 2019)."], "caution": "Some of these results are doubtful; see the notes after them.", "quench_ps": 14.7, "partly_crystallised": false, "density_g_cm3": 5.325, "optical_permittivity_zz": 4.159, "gap_ev": {"r2scan": 1.365, "hse06": 2.254, "dielectric_dependent_pbe0": 2.901, "dielectric_dependent_pbe0_with_vibrations": 2.733}, "cations": {"B": {"anions_around": 3.25, "median_bond_angstrom": 1.398}, "Sn": {"anions_around": 5.25, "median_bond_angstrom": 2.07}}, "largest_force_left_ev_angstrom": 0.034, "structure_from_learned_potential": {"lattice_angstrom": [[11.647, 0.0, 0.0], [0.0, 11.647, 0.0], [0.0, 0.0, 11.647]], "sites_fractional": [["B", 0.1881, 0.9452, 0.2566], ["N", 0.9505, 0.6987, 0.3182], ["N", 0.2496, 0.3641, 0.6498], ["Sn", 0.8385, 0.3041, 0.4017], ["O", 0.8263, 0.8379, 0.8787], ["N", 0.4699, 0.4475, 0.7842], ["O", 0.7935, 0.3203, 0.7296], ["O", 0.547, 0.9185, 0.8898], ["O", 0.8046, 0.4827, 0.4394], ["O", 0.4235, 0.1407, 0.9507], ["Sn", 0.9744, 0.0444, 0.5393], ["O", 0.9947, 0.3797, 0.3815], ["O", 0.7712, 0.9712, 0.2621], ["N", 0.0781, 0.3805, 0.8998], ["O", 0.6745, 0.5687, 0.7725], ["B", 0.1879, 0.9145, 0.6387], ["Sn", 0.3489, 0.7492, 0.6623], ["O", 0.1859, 0.1375, 0.0264], ["B", 0.9951, 0.6383, 0.6657], ["Sn", 0.4777, 0.3227, 0.9678], ["O", 0.026, 0.0057, 0.9108], ["B", 0.8135, 0.9725, 0.1486], ["Sn", 0.0695, 0.2075, 0.2976], ["Sn", 0.397, 0.4529, 0.6173], ["Sn", 0.2294, 0.3365, 0.8177], ["O", 0.5866, 0.2209, 0.6789], ["O", 0.9911, 0.6405, 0.548], ["O", 0.3405, 0.4831, 0.2341], ["Sn", 0.2232, 0.199, 0.5735], ["Sn", 0.3199, 0.5838, 0.3863], ["O", 0.2451, 0.0066, 0.5712], ["O", 0.9227, 0.9345, 0.1386], ["O", 0.6803, 0.0448, 0.8044], ["Sn", 0.8298, 0.8231, 0.3442], ["Sn", 0.1205, 0.3019, 0.0518], ["O", 0.7696, 0.3148, 0.25], ["Sn", 0.6352, 0.3844, 0.7434], ["O", 0.0991, 0.7591, 0.881], ["N", 0.9506, 0.8975, 0.4519], ["N", 0.9902, 0.2122, 0.1356], ["Sn", 0.3946, 0.8217, 0.223], ["B", 0.6978, 0.5395, 0.4295], ["O", 0.6778, 0.6316, 0.4977], ["O", 0.6198, 0.5077, 0.348], ["B", 0.5761, 0.9982, 0.8075], ["Sn", 0.3405, 0.0367, 0.8192], ["Sn", 0.6505, 0.8694, 0.0162], ["Sn", 0.7473, 0.1596, 0.6956], ["O", 0.0666, 0.5665, 0.722], ["Sn", 0.5206, 0.5998, 0.8706], ["N", 0.3032, 0.362, 0.9843], ["O", 0.7166, 0.5497, 0.1149], ["Sn", 0.3352, 0.0722, 0.082], ["Sn", 0.7929, 0.6724, 0.848], ["Sn", 0.0291, 0.0517, 0.0727], ["O", 0.0683, 0.939, 0.6707], ["Sn", 0.0787, 0.7774, 0.436], ["O", 0.5841, 0.1296, 0.2146], ["O", 0.351, 0.7112, 0.0841], ["O", 0.9002, 0.5837, 0.9427], ["O", 0.6313, 0.3214, 0.9083], ["O", 0.4868, 0.51, 0.0188], ["N", 0.4417, 0.6909, 0.3226], ["O", 0.9326, 0.156, 0.3941], ["O", 0.4842, 0.0256, 0.7315], ["N", 0.3723, 0.6896, 0.8266], ["O", 0.151, 0.6144, 0.3919], ["N", 0.28, 0.941, 0.1757], ["O", 0.5839, 0.0656, 0.4676], ["O", 0.8499, 0.0375, 0.6512], ["O", 0.2461, 0.1656, 0.7663], ["Sn", 0.2634, 0.7685, 0.9396], ["N", 0.4787, 0.8398, 0.5874], ["O", 0.2628, 0.8935, 0.74], ["Sn", 0.5395, 0.7289, 0.4656], ["Sn", 0.6549, 0.4249, 0.2047], ["O", 0.3383, 0.4236, 0.4438], ["O", 0.4985, 0.2796, 0.3377], ["O", 0.3079, 0.9384, 0.9546], ["O", 0.0569, 0.1767, 0.5989], ["O", 0.186, 0.6025, 0.9994], ["O", 0.3866, 0.1977, 0.1923], ["O", 0.1919, 0.8565, 0.3335], ["O", 0.5395, 0.3184, 0.1395], ["O", 0.744, 0.0022, 0.0607], ["O", 0.1933, 0.8011, 0.5764], ["O", 0.9234, 0.7152, 0.7241], ["Sn", 0.3242, 0.5283, 0.0717], ["Sn", 0.9836, 0.875, 0.8142], ["O", 0.734, 0.2348, 0.511], ["N", 0.3927, 0.6169, 0.5532], ["O", 0.1043, 0.0278, 0.2418], ["N", 0.2121, 0.2035, 0.3962], ["Sn", 0.428, 0.9954, 0.5271], ["O", 0.5548, 0.4031, 0.5614], ["Sn", 0.5579, 0.2374, 0.5044], ["Sn", 0.974, 0.5473, 0.3996], ["Sn", 0.0564, 0.5586, 0.8926], ["B", 0.5098, 0.2201, 0.2245], ["N", 0.6495, 0.6941, 0.9675], ["O", 0.3981, 0.167, 0.5425], ["O", 0.1708, 0.3409, 0.2113], ["O", 0.7297, 0.756, 0.1451], ["B", 0.699, 0.6606, 0.0847], ["O", 0.4377, 0.9413, 0.3573], ["O", 0.6602, 0.838, 0.3885], ["Sn", 0.3168, 0.3152, 0.3112], ["Sn", 0.5984, 0.9886, 0.3055], ["O", 0.536, 0.8988, 0.1524]]}, "structure_after_r2scan": {"lattice_angstrom": [[11.664, 0.009, -0.512], [0.009, 11.534, -0.045], [-0.512, -0.045, 11.522]], "sites_fractional": [["B", 0.178, 0.9421, 0.2518], ["N", 0.9445, 0.6956, 0.304], ["N", 0.2521, 0.3612, 0.6552], ["Sn", 0.8286, 0.3042, 0.3948], ["O", 0.8391, 0.8445, 0.8671], ["N", 0.485, 0.4373, 0.7996], ["O", 0.8069, 0.3051, 0.7605], ["O", 0.5342, 0.9308, 0.879], ["O", 0.8072, 0.4826, 0.4381], ["O", 0.4252, 0.1358, 0.9623], ["Sn", 0.9756, 0.0424, 0.5318], ["O", 0.9888, 0.375, 0.3768], ["O", 0.7608, 0.9773, 0.2624], ["N", 0.0756, 0.3756, 0.8908], ["O", 0.6808, 0.5644, 0.7869], ["B", 0.1973, 0.9117, 0.634], ["Sn", 0.3615, 0.7468, 0.6624], ["O", 0.1726, 0.1435, 0.0291], ["B", 0.9882, 0.636, 0.6553], ["Sn", 0.4841, 0.311, 0.9674], ["O", 0.0215, 0.0072, 0.9057], ["B", 0.7943, 0.9851, 0.1483], ["Sn", 0.0548, 0.2124, 0.2947], ["Sn", 0.4004, 0.4465, 0.6272], ["Sn", 0.2264, 0.3268, 0.8212], ["O", 0.6018, 0.2185, 0.6878], ["O", 0.9905, 0.6421, 0.5373], ["O", 0.3352, 0.4799, 0.2357], ["Sn", 0.2269, 0.1973, 0.5709], ["Sn", 0.3182, 0.5802, 0.3897], ["O", 0.2523, 0.0053, 0.5695], ["O", 0.9003, 0.9426, 0.1345], ["O", 0.6874, 0.0216, 0.785], ["Sn", 0.8217, 0.8182, 0.3286], ["Sn", 0.0912, 0.2991, 0.0471], ["O", 0.7648, 0.3288, 0.2365], ["Sn", 0.6507, 0.3764, 0.767], ["O", 0.1029, 0.763, 0.8686], ["N", 0.9487, 0.894, 0.4431], ["N", 0.9691, 0.2085, 0.1253], ["Sn", 0.3833, 0.8234, 0.2283], ["B", 0.6999, 0.541, 0.4235], ["O", 0.6812, 0.6253, 0.503], ["O", 0.6222, 0.5187, 0.331], ["B", 0.578, 0.9971, 0.7919], ["Sn", 0.3561, 0.0297, 0.8242], ["Sn", 0.6209, 0.8762, 0.0261], ["Sn", 0.7604, 0.1494, 0.6978], ["O", 0.0579, 0.5583, 0.7143], ["Sn", 0.532, 0.5945, 0.8837], ["N", 0.3188, 0.3655, 0.9792], ["O", 0.7428, 0.5626, 0.1188], ["Sn", 0.3221, 0.0717, 0.0836], ["Sn", 0.7993, 0.6816, 0.8479], ["Sn", 0.0136, 0.0466, 0.0686], ["O", 0.0804, 0.939, 0.6626], ["Sn", 0.0773, 0.7749, 0.4276], ["O", 0.586, 0.1376, 0.2347], ["O", 0.359, 0.7096, 0.084], ["O", 0.9103, 0.5869, 0.9431], ["O", 0.6451, 0.3211, 0.9383], ["O", 0.5107, 0.5171, 0.0451], ["N", 0.4321, 0.6935, 0.3319], ["O", 0.9205, 0.1548, 0.3847], ["O", 0.4827, 0.0393, 0.7198], ["N", 0.3858, 0.6889, 0.8311], ["O", 0.1492, 0.6102, 0.3889], ["N", 0.2632, 0.9378, 0.1705], ["O", 0.5913, 0.0657, 0.4852], ["O", 0.8713, 0.0312, 0.6595], ["O", 0.2531, 0.1578, 0.7685], ["Sn", 0.2682, 0.7643, 0.9321], ["N", 0.4883, 0.8399, 0.5935], ["O", 0.277, 0.8888, 0.739], ["Sn", 0.546, 0.7285, 0.4724], ["Sn", 0.6483, 0.4411, 0.1806], ["O", 0.3303, 0.4183, 0.4486], ["O", 0.4934, 0.2864, 0.3459], ["O", 0.3116, 0.9364, 0.9572], ["O", 0.0607, 0.1781, 0.5903], ["O", 0.1983, 0.5974, 0.9848], ["O", 0.3817, 0.1935, 0.1989], ["O", 0.187, 0.8537, 0.3299], ["O", 0.5287, 0.3181, 0.1467], ["O", 0.7167, 0.0127, 0.0581], ["O", 0.2002, 0.7984, 0.5711], ["O", 0.9176, 0.712, 0.7112], ["Sn", 0.3383, 0.5241, 0.0717], ["Sn", 0.984, 0.8808, 0.7935], ["O", 0.7397, 0.2404, 0.5162], ["N", 0.3995, 0.6105, 0.5605], ["O", 0.0927, 0.0247, 0.2371], ["N", 0.2058, 0.2005, 0.3917], ["Sn", 0.4328, 0.9986, 0.5334], ["O", 0.5572, 0.4041, 0.5758], ["Sn", 0.5607, 0.2416, 0.5108], ["Sn", 0.9712, 0.5444, 0.3882], ["Sn", 0.057, 0.5553, 0.8844], ["B", 0.5065, 0.226, 0.2343], ["N", 0.6586, 0.7077, 0.9724], ["O", 0.4007, 0.1728, 0.5374], ["O", 0.1567, 0.3429, 0.2061], ["O", 0.725, 0.768, 0.1627], ["B", 0.7121, 0.6721, 0.0916], ["O", 0.4358, 0.9487, 0.3598], ["O", 0.6605, 0.8372, 0.3912], ["Sn", 0.3091, 0.311, 0.3107], ["Sn", 0.5967, 0.9926, 0.3194], ["O", 0.518, 0.9061, 0.1561]]}, "notes_on_the_results": {"known_limit": "Against 12 measured cases on GaN and SiC, ten of this method's conduction edges were within about 0.8 eV, as often high as low. MgO's was about 3 eV too low, and that of an oxide of Al and Ti 1.5 eV too high. So a change in the barrier for electrons between insulators was no better than predicting none. "}, "run_times": ["r²SCAN and HSE06 on the channel's crystal in our DFT code (8 atoms): 8 s on 16 vCPUs (Intel Xeon).", "melt, quench and vibrations of the glass with PET-MAD, 6 runs (109 atoms): 1,621 to 2,051 s each on 4 vCPUs (Intel Xeon).", "r²SCAN relaxation of the glass in our DFT code, 6 runs (109 atoms): 328 to 994 s each on 16 vCPUs (AMD EPYC).", "levels of the glass in our DFT code, once with HSE06 and twice with dielectric-dependent PBE0, 5 runs (109 atoms): 245 to 490 s each on 16 vCPUs (AMD EPYC, Intel Xeon).", "melt and quench of the insulator on the channel with PET-MAD, 10 runs (288 atoms): 705 to 3,548 s each on 16 vCPUs (AMD EPYC, Intel Xeon).", "r²SCAN relaxation of the stack in our DFT code, 10 runs (384 atoms): 302 to 660 s each on 16 vCPUs (AMD EPYC, Intel Xeon)."]}